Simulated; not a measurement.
{"formula": "YSc2Mg5", "space_group": "I4/mmm", "property": "magnetic ground state among collinear orders", "method": {"name": "r²SCAN", "program": "dft", "known_error": "On metals with no moment on V to Ni or in an f shell in our tests, it told rightly whether a magnet has a net moment or is an antiferromagnet in 4 of 7, gave moments to 7 of 18 that have no magnetic order, and made weak magnets' moments several times too large. Its competing phases and elements may have used one too. Put on one zero, their energies agreed within 0.13 meV per atom in nine of ten, but about one magnetic run in fifty ended in another state."}, "notes": ["The moments are spins alone, and a site's is that within a sphere whose radius is about 0.4 of its atom's shortest bond.", "The polarisation is averaged over about 0.1 eV."], "caution": "Some of these results are doubtful; see the notes after them.", "values": {"magnetic_order": "ferromagnetic", "kind_of_order_is_decided_in_this_method": true, "net_moment_μB_per_formula_unit": 0.65, "magnetisation_T": 0.04, "site_moments_μB": {"Y": -0.06, "Sc": 0.22}, "spin_polarisation_at_fermi_level_percent": 29, "list_of_orders": [{"order": "parallel spins", "energy_meV_per_magnetic_atom": 0}, {"order": "spins opposed in all of the Sc–Sc pairs at 7.11 Å", "energy_meV_per_magnetic_atom": 7.2}, {"order": "no moments", "energy_meV_per_magnetic_atom": 24}]}, "structure": {"cell": {"a": 5.138, "c": 14.533}, "sites": [["Y", "2a", 0, 0, 0], ["Sc", "4e", 0, 0, 0.2555], ["Mg", "2b", 0, 0, 0.5], ["Mg", "8g", 0, 0.5, 0.1294]], "relaxed_in": "r²SCAN", "starting_structure": "a calculated one from the Alexandria database"}, "ground_state": {"method": "r²SCAN", "program": "dft", "energy_above_hull_meV_per_atom": 6}, "notes_on_the_results": {"notes": ["By their coarse meshes of k-points, the list's energies can be several meV off.", "DFT often gives a metal weak moments that the real one lacks, so this one's may not be real.", "This is the lowest state found from nine collinear starts. The list's distances and energies, per Sc, are from rougher runs with fewer k-points, on the structure relaxed from parallel spins. With the full k-points, and relaxed only where that promised a gain, the best other state lies 4.8 meV per Sc higher."]}}